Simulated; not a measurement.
{"formula": "K2Fe(SO4)2·6H2O", "space_group": "P2_1/c", "property": "electric field gradients and quadrupole couplings", "method": {"name": "r²SCAN+U (U = 2.5 eV on Fe)", "program": "dft", "known_error": "In our tests on 74 crystals, none a known magnet or with a U, 83 quadrupole couplings lay typically 10% from the measured ones, but small ones can be far off, and in four salts with nearly degenerate d orbitals Fe's Mössbauer splittings were mostly 1.6 to 3 times too large."}, "notes": ["The gradients are for atoms at rest. Vzz is the tensor's principal value of largest size. A coupling is the size of eQVzz/h, for the isotope's tabulated quadrupole moment Q (Stone, IAEA, INDC(NDS)-0833, 2021). A site's number counts its element's sites in the structure's order.", "The gradients are those of the magnetic state, whose order, uneven filling of the orbitals or slight distortion can give a site a gradient or an asymmetry that the structure's symmetry forbids. Where it makes a site's atoms differ, the largest is given. An NQR line leaves out the hyperfine field of that order, which would split it.", "Our tests had no ²H. Where water or a CH₃, NH₃ or NH₄ group turns, a measured coupling is an average, and can be far smaller.", "The remaining notes are on the crystal's structure and ground state.", "In our tests on oxides, the gap in r²SCAN with a U missed measured ones by 0.5 eV on average, and was about as often too wide as too narrow.", "r²SCAN+U can choose the wrong magnetic order, or give one to a crystal that really has none."], "caution": "Some of these results are doubtful; see the notes after them.", "structure": {"cell": {"a": 6.189, "b": 12.144, "c": 8.994, "beta": 103.89}, "sites": [["K", "4e", 0.3425, 0.1579, 0.6339], ["Fe", "2a", 0, 0, 0], ["H", "4e", -0.0781, 0.1036, 0.726], ["H", "4e", -0.0055, 0.1941, 0.8528], ["H", "4e", 0.099, 0.1245, 0.2578], ["H", "4e", 0.3377, 0.5628, 0.3939], ["H", "4e", 0.3327, 0.6471, 0.5267], ["H", "4e", 0.3262, 0.0894, 0.2234], ["S", "4e", 0.2768, 0.633, 0.0868], ["O", "4e", 0.0282, 0.1191, 0.8246], ["O", "4e", 0.0532, 0.669, 0.1017], ["O", "4e", 0.1761, 0.1162, 0.1755], ["O", "4e", 0.2583, 0.5735, 0.9413], ["O", "4e", 0.2987, 0.5703, 0.4933], ["O", "4e", 0.3801, 0.5586, 0.2157], ["O", "4e", 0.4239, 0.7306, 0.093]], "relaxed_in": "r²SCAN+U (U = 2.5 eV on Fe)", "starting_structure": "a measured one from the Crystallography Open Database"}, "values": {"sites": {"K": {"Vzz_1e21_V_per_m2": -0.79, "asymmetry": 0.87, "Vzz_axis": "towards a neighbouring O", "isotope": "39K", "quadrupole_coupling_size_MHz": 1.15, "highest_NQR_line_MHz": 0.646}, "Fe": {"Vzz_1e21_V_per_m2": 16.7, "asymmetry": 0.22}, "H1": {"Vzz_1e21_V_per_m2": 3.1, "asymmetry": 0.11, "isotope": "2H", "quadrupole_coupling_size_MHz": 0.214, "highest_NQR_line_MHz": 0.166}, "H2": {"Vzz_1e21_V_per_m2": 3.34, "asymmetry": 0.1, "isotope": "2H", "quadrupole_coupling_size_MHz": 0.231, "highest_NQR_line_MHz": 0.179}, "H3": {"Vzz_1e21_V_per_m2": 3.53, "asymmetry": 0.11, "isotope": "2H", "quadrupole_coupling_size_MHz": 0.244, "highest_NQR_line_MHz": 0.19}, "H4": {"Vzz_1e21_V_per_m2": 3.23, "asymmetry": 0.13, "isotope": "2H", "quadrupole_coupling_size_MHz": 0.223, "highest_NQR_line_MHz": 0.175}, "H5": {"Vzz_1e21_V_per_m2": 3.09, "asymmetry": 0.13, "isotope": "2H", "quadrupole_coupling_size_MHz": 0.213, "highest_NQR_line_MHz": 0.167}, "H6": {"Vzz_1e21_V_per_m2": 3.4, "asymmetry": 0.11, "isotope": "2H", "quadrupole_coupling_size_MHz": 0.235, "highest_NQR_line_MHz": 0.183}, "S": {"Vzz_1e21_V_per_m2": -0.78, "asymmetry": 0.29, "isotope": "33S", "quadrupole_coupling_size_MHz": 1.31, "highest_NQR_line_MHz": 0.666}, "O1": {"Vzz_1e21_V_per_m2": -11.9, "asymmetry": 0.84, "isotope": "17O", "quadrupole_coupling_size_MHz": 7.38, "highest_NQR_line_MHz": 2.0}, "O2": {"Vzz_1e21_V_per_m2": 13.7, "asymmetry": 0.07, "isotope": "17O", "quadrupole_coupling_size_MHz": 8.45, "highest_NQR_line_MHz": 2.53}, "O3": {"Vzz_1e21_V_per_m2": -12.7, "asymmetry": 0.85, "isotope": "17O", "quadrupole_coupling_size_MHz": 7.85, "highest_NQR_line_MHz": 2.13}, "O4": {"Vzz_1e21_V_per_m2": 13.4, "asymmetry": 0.07, "isotope": "17O", "quadrupole_coupling_size_MHz": 8.27, "highest_NQR_line_MHz": 2.48}, "O5": {"Vzz_1e21_V_per_m2": -12.7, "asymmetry": 0.69, "isotope": "17O", "quadrupole_coupling_size_MHz": 7.86, "highest_NQR_line_MHz": 2.19}, "O6": {"Vzz_1e21_V_per_m2": 13.5, "asymmetry": 0.07, "isotope": "17O", "quadrupole_coupling_size_MHz": 8.38, "highest_NQR_line_MHz": 2.51}, "O7": {"Vzz_1e21_V_per_m2": 13.4, "asymmetry": 0.08, "isotope": "17O", "quadrupole_coupling_size_MHz": 8.31, "highest_NQR_line_MHz": 2.49}}}, "ground_state": {"method": "r²SCAN+U", "program": "dft", "energy_above_hull_meV_per_atom": 0, "magnetic_order": "ferromagnetic", "kind_of_order_is_decided_in_this_method": false}, "notes_on_the_results": {"notes": ["Where the asymmetry is near 1, Vzz's sign and axis say little.", "The remaining notes are on the crystal's structure and ground state.", "The magnetic order is undecided, since the lowest states are too close to rank with confidence.", "The electrons with a U may settle in several states, and this is the lowest that a search found in this cell."]}, "run_times": {"this_property": ["r²SCAN+U single point with electric field gradients (62 atoms, 63 k-points, spin-polarised): 1.9 min on 16 vCPUs (Intel Xeon)."]}}